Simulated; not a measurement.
{"formula": "EuIrGe3", "space_group": "I4mm", "property": "magnetic ordering temperature, exchange couplings and magnons", "method": {"name": "r²SCAN+U (U = 5.4 eV on Eu) linear response, with a classical Monte Carlo", "program": "The DFT code and UppASD 6.0.2"}, "notes": ["These values belong to the calculated collinear order, which may well not be the real one, and another order would have others.", "The spins are turned slightly, with all the electrons free to relax, and the energy is mapped on E = −Σ J e·e over pairs of unit vectors, so a positive J favours parallel spins.", "The model leaves out anisotropy, which can hold a collinear order against a small gain.", "The Curie–Weiss temperature is much rougher than an ordering temperature, and can have the wrong sign where couplings compete.", "A coupling's neighbours are the number of such pairs that an atom of its first site has, on average.", "The values leave out spin–orbit coupling.", "The remaining notes are on the crystal's structure and ground state.", "r²SCAN puts Eu's filled 4f levels too high, which narrows the gap of a compound of divalent Eu or closes it, and its volume can be 5% too small.", "r²SCAN can choose the wrong magnetic order in a metal."], "caution": "Some of these results are doubtful; see the notes after them.", "structure": {"cell": {"a": 4.426, "c": 10.055}, "sites": [["Eu", "2a", 0, 0, 0], ["Ir", "2a", 0, 0, 0.346], ["Ge", "2a", 0, 0, 0.5831], ["Ge", "4b", 0, 0.5, 0.2414]], "relaxed_in": "r²SCAN", "starting_structure": "a calculated one from the Materials Project"}, "values": {"neel_temperature_K": null, "mean_field_temperature_K": null, "curie_weiss_temperature_K": -23, "model_keeps_the_order": false, "magnon_bandwidth_meV": null, "mean_spins_with_what_they_induce_μB": {"Eu": 6.98}, "chief_couplings": [{"pair": "Eu–Eu", "distance_Å": 4.43, "neighbours": 4, "spins": "half opposed", "J_meV": -0.18}, {"pair": "Eu–Eu", "distance_Å": 5.92, "neighbours": 8, "spins": "half opposed", "J_meV": -0.15}, {"pair": "Eu–Eu", "distance_Å": 6.26, "neighbours": 4, "spins": "opposed", "J_meV": -0.35}, {"pair": "Eu–Eu", "distance_Å": 8.62, "neighbours": 16, "spins": "half opposed", "J_meV": -0.19}, {"pair": "Eu–Eu", "distance_Å": 9.9, "neighbours": 8, "spins": "half opposed", "J_meV": -0.05}, {"pair": "Eu–Eu", "distance_Å": 10.65, "neighbours": 8, "spins": "half opposed", "J_meV": -0.06}]}, "measured": ["The measured magnetic order of its Eu atoms is antiferromagnetic, cycloidal, with k = (0.012, 0.012, 0.8), at 2.4 K, by resonant x-ray diffraction, on a single crystal (Matsumura et al., arXiv:2206.06596, 2022).", "The measured Néel temperature of its Eu atoms is 12.4 K, by magnetic susceptibility, on a single crystal (Maurya et al., arXiv:1503.00936, 2015).", "A real order can be non-collinear, or repeat over a longer distance than any of the few arrangements that are calculated."], "ground_state": {"method": "r²SCAN", "program": "dft", "energy_above_hull_meV_per_atom": 0, "magnetic_order": "antiferromagnetic"}, "notes_on_the_results": {"notes": ["Europium's couplings are weak, so they can be sensitive to the PAW data, to the U, and to the orbitals on which that acts, which here are orthogonalised pseudo-atomic ones.", "In this calculation it is a metal.", "All of one atom's couplings add up to: Eu +1.29 meV. In such a sum each counts as positive where it favours this order. The model fades them out between 12 and 24 Å, and each sum is of the faded ones, though the chief couplings are given whole. Pairs that the crystal's symmetry relates have different couplings in this order, which no Heisenberg model on a rigid lattice would give. The couplings are therefore averaged, and then add up to: Eu +1.25 meV. In the model, parallel spins lie 3.6 meV per spin above this order, with the structure held.", "Cooled in UppASD, the model ends in a spiral or canted state, 0.45 meV per spin below this order. That gain is 42.0% of the cooled state's energy. In that state the Eu–Eu pairs at 8.62 Å that are parallel in this order have a mean cosine of −0.39, and the Eu–Eu pairs at 8.62 Å that are opposed in this order have a mean cosine of −0.10. That is for the averaged couplings. With those that were calculated, a small turn lowers this order's energy markedly, so a canted state or another order may lie lower.", "In a classical Monte Carlo (UppASD) the cooled state orders at 5.3 K, against 8.2 K in mean field. Since that state isn't the collinear order that was calculated, neither of its temperatures is given as a value. Couplings from small turns may not hold so far from the calculated order, so they suggest only that turning some spins would lower it.", "The response is on a k-mesh of 540 points, with a smearing of 0.1 eV.", "A metal's distant couplings converge slowly. In our test on 142 metals of up to 16 atoms, by the force theorem, a k-mesh 1.5 times as fine, with the couplings faded out by 36 Å, changed the mean-field temperature by a median 1%. It changed those stiffnesses and magnon speeds that we would give as values by a median 3%, and one in ten by over 14%, and it reversed the order's stability against small turns in 9 of the metals.", "The remaining notes are on the crystal's structure and ground state.", "Spin–orbit coupling takes the ground state's density of states at the Fermi level from 0.46 to 0.58 per eV per atom."]}, "run_times": {"this_property": ["r²SCAN+U single point (10 atoms, 100 k-points, spin-polarised, light settings): 31 s on 4 vCPUs (AMD EPYC).", "r²SCAN+U single point with exchange couplings (10 atoms, 540 k-points, spin-polarised): 6.7 min on 60 vCPUs (Intel Xeon).", "UppASD, classical Heisenberg Monte Carlo temperature scan with the model's ground state (2 spins and 564 couplings per cell, supercells of some thousands of spins): 11 min on 2 vCPUs (AMD EPYC).", "Together these used 7.1 vCPU-hours."]}}